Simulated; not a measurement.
{"formula": "K2GeAs2", "space_group": "Ibam", "property": "surface energy and band edges", "of": {"face": "(1 1 0)", "termination": "K, with As at 1.23 Å beneath it as cut"}, "method": {"name": "r²SCAN+rVV10 on a slab, with HSE06 for the band edges that are marked so", "program": "dft", "known_error": "In our tests on ten faces, ionisation energies were on average 0.4 eV off in HSE06 and 0.8 in r²SCAN, and up to 1.1 and 1.7 too low (MgO), and seven faces' affinities 0.3 and 0.4 eV off on average, and up to 0.9 and 1.2; the surface energy is untested."}, "notes": ["The cut breaks 12.3 K–As (3.37 to 3.46 Å) bonds per nm², for the two new faces together.", "The slab is bare and stoichiometric. A learned potential (PET-OMat) chose its cut and starting positions, from which r²SCAN+rVV10 relaxed it, with its middle held. A reconstruction may have been missed."], "caution": "The crystal's structure or ground state is in some doubt; see the notes after the results.", "values": {"surface_energy_J_per_m2": 0.33, "ionisation_energy_eV": 2.26, "electron_affinity_eV": 1.17, "ionisation_energy_hse06_eV": 2.5, "electron_affinity_hse06_eV": 0.92, "gap_at_face_eV": 1.09, "tensile_surface_stress_averaged_over_directions_N_per_m": 0.1, "outer_atoms_move_out_from_slab_middle_A": {"K": -0.14}}, "structure": {"cell": {"a": 6.957, "b": 13.291, "c": 6.528}, "sites": [["K", "8j", 0.1662, 0.3575, 0], ["Ge", "4a", 0, 0, 0.25], ["As", "8j", 0.1736, 0.1039, 0]], "relaxed_in": "r²SCAN+rVV10", "starting_structure": "a measured one from the Crystallography Open Database", "slab": {"atoms": 40, "thickness_A": 24.7, "surface_cell": {"a": 6.53, "b": 8.18, "gamma": 66.5}}}, "ground_state": {"method": "r²SCAN+rVV10", "program": "dft", "energy_above_hull_meV_per_atom": 0, "magnetic_order": "none"}, "notes_on_the_results": {"notes": ["The remaining notes are on the crystal's structure and ground state.", "At its size, the gap in r²SCAN+rVV10 is typically 20 to 40% too narrow, by our tests, and can be under half the real one."]}, "run_times": {"this_property": ["The learned potential PET-OMat, first guess at the structure, which DFT may not use (10 atoms): 11 s on 4 vCPUs (AMD EPYC).", "The learned potential PET-OMat, screening and relaxations of candidate slabs, 3 runs (at most 128 atoms): from 45 s (1 face) to 4.7 min (13 faces) on 16 vCPUs (AMD EPYC), summing to 6.6 min.", "r²SCAN+rVV10 relaxation in a fixed cell, 3 runs (9 k-points, cell with vacuum): from 30 s (20 atoms, 5 steps) to 72 s (30 atoms, 5 steps) on 4 vCPUs (Intel Xeon 6975P-C), summing to 2.4 min.", "r²SCAN+rVV10 single point, 4 runs: from 8 s (10 atoms, 48 k-points) to 22 s (10 atoms, 56 k-points) on 4 vCPUs (Intel Xeon), summing to 57 s.", "r²SCAN+rVV10 single point, 2 runs (30 atoms, cell with vacuum): 20 s (16 k-points) and 32 s (8 k-points) on 16 vCPUs (AMD EPYC).", "r²SCAN+rVV10 relaxation in a fixed cell, 3 runs (9 k-points, cell with vacuum): from 14 s (30 atoms, 2 steps) to 38 s (50 atoms, 4 steps) on 16 vCPUs (AMD EPYC), summing to 73 s.", "r²SCAN+rVV10 single point, 4 runs (cell with vacuum): from 20 s (20 atoms, 4 k-points) to 47 s (30 atoms, 12 k-points) on 4 vCPUs, summing to 2.1 min.", "r²SCAN+rVV10 single point, 2 runs (cell with vacuum): 22 s (40 atoms, 16 k-points) and 35 s (50 atoms, 8 k-points) on 16 vCPUs (AMD EPYC).", "r²SCAN+rVV10 single point with band energies, 3 runs (cell with vacuum): from 29 s (30 atoms, 12 k-points, bands at 16 k-points) to 64 s (50 atoms, 8 k-points, bands at 15 k-points) on 16 vCPUs (AMD EPYC), summing to 2.1 min.", "r²SCAN+rVV10 single point with band energies, 2 runs (10 atoms, bands at 1 k-point): 6 s (48 k-points) and 9 s (32 k-points) on 4 vCPUs.", "HSE06 single point with band energies (10 atoms, 48 k-points, bands at 2 k-points): 19 s on 16 vCPUs (AMD EPYC).", "HSE06 single point, 3 runs (cell with vacuum): from 21 s (20 atoms, 4 k-points) to 32 s (30 atoms, 4 k-points) on 16 vCPUs (AMD EPYC), summing to 83 s.", "Together these used 4.0 vCPU-hours.", "These runs were for 3 cuts of its faces together."]}}